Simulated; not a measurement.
{"formula": "CaScZn4", "space_group": "F-43m", "property": "optical response and colour of a metal", "method": {"name": "r²SCAN", "program": "dft", "known_error": "In our tests on 21 metals, its reflectance near 633 nm missed the measured one by 4 percentage points in the median, but by 19 to 28 in copper, TiN and AuAl₂, and in an earlier test by 38 in VN."}, "notes": ["The spectrum is that of independent particles, without local fields or spin–orbit coupling. The free electrons' damping isn't calculated, but taken as 0.1 eV. The transitions between bands are smeared by 0.1 eV, and their lifetimes, which would smooth peaks and dips, are left out.", "A reflectance is a flat surface's at normal incidence, and the colour is that of its mirror reflection in daylight. They and ε are means over polarisations. The film is free-standing and has that mean ε, and the sunlight is AM1.5G. The sphere is far smaller than the wavelength, and a value for a range is a mean over photon energy. The dip is the lowest clear local minimum from 390 to 750 nm, and its place is only rough.", "The lowest plasmon is taken as the first energy at which ε₁ rises through zero with an ε₂ under 2, or under 5 if that zero is sharp. The strongest peak of energy loss can lie far higher. Over 8 eV ε₁ often grazes zero, so the plasmon can be many eV wide, and another zero could have counted. Its energy hasn't been tested against measurement."], "values": {"unscreened_plasma_energy_of_free_electrons_eV": 4.91, "lowest_plasmon_eV": 12.19, "interband_onset_eV": null, "reflectance_percent": {"450 nm": 31, "550 nm": 70, "633 nm": 78, "650 nm": 77}, "permittivity_at_633_nm": {"ε1": -16, "ε2": 10}, "dip_in_reflectance": {"wavelength_nm": 430, "reflectance_percent": 28}, "interband_ε2": {"0.5 eV": 65, "0.75 eV": 44, "1 eV": 46, "1.25 eV": 44, "1.5 eV": 22, "2 eV": 9.1, "3 eV": 6.9, "5 eV": 5.7}, "plasmonic_quality_−ε1/ε2_at_633_nm": 1.5, "colour_CIELAB": {"L*": 86, "a*": -4, "b*": 33, "C*": 34}, "sunlight_absorbed_by_an_opaque_piece_percent": 32, "daylight_through_a_10_nm_film_percent": 45, "absorption_of_a_small_sphere_in_water_um2_per_um3": {"400 to 700 nm": 29, "700 to 1350 nm": 3.5}, "mean_interband_ε2_from_800_to_2500_nm": 42}, "structure": {"cell": {"a": 7.541}, "sites": [["Ca", "4a", 0, 0, 0], ["Sc", "4c", 0.25, 0.25, 0.25], ["Zn", "16e", 0.624, 0.624, 0.624]], "relaxed_in": "r²SCAN", "starting_structure": "a calculated one from the Alexandria database"}, "ground_state": {"method": "r²SCAN", "program": "dft", "energy_above_hull_meV_per_atom": 62, "magnetic_order": "none"}, "notes_on_the_results": {"notes": ["The mean ε₁ first rises through zero at 2.76 eV, but with an ε₂ of 4.9 that is too damped to count as a plasmon. With such a loss a zero counts only if its width is under a fifth of its energy, and this one's width is 0.61 eV. The lowest zero that is sharp, or has little loss, is the plasmon at 12.19 eV.", "Up to 8 eV, the mean ε₂ of the transitions between bands has a local peak of 14 at 3.7 eV. It is already over 1 at 0.3 eV, the lowest energy that is looked at, so no onset is given. A clear window, in which it stays under 1 just above the plasmon, is looked for only where the plasmon lies under 5 eV.", "Between 0.5 and 5 eV, a small sphere of it in water absorbs with its most prominent peak at 2.60 eV, where its cross-section for each volume is 57 μm² per μm³ and ε is −2.7 + 4.8i. By 5 eV that cross-section has risen further, to 94. The sphere's plasmon needs ε₁ near −3.5 and a small ε₂."]}, "run_times": {"this_property": ["r²SCAN single point with independent-particle optics (6 atoms, 8×8×8 k-mesh, 80 bands, k·p interpolation between the k-points): 55 s on 4 vCPUs (Intel Xeon)."]}}